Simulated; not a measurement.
{"formula": "Co5Ni3", "space_group": "I-4m2", "property": "magnetic ground state among collinear orders", "method": {"name": "r²SCAN", "program": "dft", "known_error": "On metals of V to Ni other than oxides and halides in our tests, it told rightly whether a magnet has a net moment or is an antiferromagnet in 82 of 96, made strong magnets' net moments 14% too large on average, and gave moments to 13 of 22 that have no magnetic order. Its competing phases and elements may have used one too. Put on one zero, their energies agreed within 0.13 meV per atom in nine of ten, but about one magnetic run in fifty ended in another state."}, "notes": ["The moments are spins alone, and a site's is that within a sphere whose radius is about 0.4 of its atom's shortest bond.", "A label such as Co1 counts that element's sites, in the structure's order.", "Moments that are too large can reverse the polarisation's sign, as they do in iron.", "r²SCAN puts the magnetic metals Cr, Fe and Co too low in energy beside many of their compounds, so one that has been made can seem unstable, most of all where that element is among its competing phases.", "In our tests r²SCAN made most magnetic metals' net moments too large, a few by over half. A weak moment can be several times too large, and even a large one may not be real."], "caution": "Some of these results are doubtful; see the notes after them.", "structure": {"cell": {"a": 3.531, "c": 13.666}, "sites": [["Co", "2a", 0, 0, 0], ["Co", "4e", 0, 0, 0.2506], ["Co", "4f", 0, 0.5, 0.1247], ["Ni", "2b", 0, 0, 0.5], ["Ni", "4f", 0, 0.5, 0.6232]], "relaxed_in": "r²SCAN", "starting_structure": "a calculated one from the Alexandria database"}, "values": {"magnetic_order": "ferromagnetic", "kind_of_order_is_decided_in_this_method": true, "net_moment_μB_per_formula_unit": 11.29, "magnetisation_T": 1.55, "site_moments_μB": {"Co1": 2.01, "Co2": 1.96, "Co3": 2.0, "Ni1": 0.75, "Ni2": 0.71}, "spin_polarisation_at_fermi_level_percent": -64, "list_of_orders": [{"order": "parallel spins", "energy_meV_per_magnetic_atom": 0}, {"order": "spins opposed in none of the Co1–Co3 pairs at 2.45 Å, half of the Co2–Co3 pairs at 2.46 Å and none of the Co2–Ni1 pairs at 3.42 Å", "energy_meV_per_magnetic_atom": 155}, {"order": "spins opposed in none of the Co1–Co3 pairs at 2.45 Å, half of the Co2–Co3 pairs at 2.46 Å and all of the Co2–Ni1 pairs at 3.42 Å", "energy_meV_per_magnetic_atom": 164}]}, "ground_state": {"method": "r²SCAN", "program": "dft", "energy_above_hull_meV_per_atom": 16}, "notes_on_the_results": {"notes": ["By their coarse meshes of k-points, the list's energies can be several meV off.", "The polarisation is averaged over about 0.1 eV, and is negative since it favours the minority spin.", "This is the lowest state found from 42 collinear starts. The list's distances and energies, per Co or Ni atom, are from rougher runs with fewer k-points, on the structure relaxed from parallel spins. With the two compared states relaxed and with the full k-points, the best other state lies 144 meV per Co or Ni atom higher. The list leaves out further states, from +173 up."]}}